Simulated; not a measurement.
{"material": "amorphous Hf₅₉La₄₁ oxynitride with 29% N", "family": "amorphous high-κ oxides", "design": {"base": "Hf", "second": "La", "second_percent": 41, "third": null, "third_percent": 0, "fourth": null, "fourth_percent": 0, "nitrogen": 29}, "nominal_atomic_percent": {"Hf": 22.98, "La": 15.97, "N": 17.71, "O": 43.35}, "method": "One cell of this glass, which learned potentials quenched from the melt and DFT then relaxed. One cell's values scatter about the glass's. Springs kept the hot anions from pairing. So fast a quench leaves more disorder than a real glass has, and the composition may really crystallise or unmix. VASP then calculated the cells in r²SCAN+rVV10 at one k-point, without spin. A cell counts as relaxed if no force is over 0.15 eV/Å. A learned potential proposes how the ions follow a strain or a field, and directions in which it slides are pinned. That can leave one cell's modulus a fifth too high. The moduli are Voigt's averages, an upper bound. Neighbours are counted within 1.32 times the cation's usual distance to its three nearest anions, and their means are over the cations. The mean bond length averages each kind of bond's median. The formation energy is from the elements' crystals and molecules, whose runs had their own cutoff and k-meshes, with no correction. The electrons' responses are plain r²SCAN's. The spectrum is of independent electrons on a finer mesh, with the empty bands raised by HSE06's shift. Tauc's line is fitted where α is 30,000 to 200,000 per cm, and no gap is given where it ends well below the cells' lowest transitions. The index is at 633 nm, from ε∞ in a finite field, with that spectrum's dispersion.", "check_against_measurements": {"summary": "Against measurements on dense films and bulk glasses of oxides and oxynitrides, this method's mean error, and its root-mean-square error in a change, were: density 1% low and 5% (45 cases); Young's modulus 18% low and 21% (29 cases); index 1% high and 3% (34 cases); dielectric constant κ 3% low and 37% (76 cases); Tauc gap 13% low and 23% (31 cases, and 1 with no value). Over amorphous materials of all sorts, they were 1% high and 2% for 50 bond lengths, and 1% high and 13% for 53 coordination numbers. No formation energy or thermal conductivity was compared.", "properties": {"density": {"bar": "met", "least_change_taken_as_resolved": "12%"}, "Young's modulus": {"bar": "missed, with an error in a change of 21% (23% among films), against a bar of 11% and 64% for predicting no change", "least_change_taken_as_resolved": "26%"}, "refractive index": {"bar": "missed, with an error in a change of 4.1% among films, against a bar of 3.5% and 19% for predicting no change", "least_change_taken_as_resolved": "7%"}, "dielectric constant κ": {"bar": "missed, with an error in a change of 37% (45% among films), against a bar of 15% and 90% for predicting no change", "least_change_taken_as_resolved": "57%"}, "Tauc gap": {"bar": "missed, with an error in a change of 23%, against a bar of 9% and 39% for predicting no change", "least_change_taken_as_resolved": "26%"}, "mean bond length": {"bar": "missed, with an error in a change of 2.7% among films, against a bar of 2% and 22% for predicting no change", "least_change_taken_as_resolved": "4%"}, "mean coordination number": {"bar": "missed, with an error in a change of 13% (15% among films), against a bar of 10% and 69% for predicting no change", "least_change_taken_as_resolved": "17%"}}}, "known_limit": "In the comparison with measurements, five of nine films with much La or Zr had a calculated κ of 1.6 to 1.8 times the measured one, though two of LaLuO₃ had a third too little. So a rise in κ that comes from adding either may not be real.", "atoms_in_the_cell": {"Hf": 22, "La": 17, "N": 17, "O": 44}, "density_g_per_cm3": 7.936, "youngs_modulus_gpa": 110.406, "mean_coordination": 5.974, "mean_bond_length_angstrom": 2.292, "formation_energy_ev_per_atom": -3.117, "bulk_modulus_gpa": 112.566, "shear_modulus_gpa": 41.303, "failures": [], "structure_from_the_learned_potential": {"cubic_cell_side_angstrom": 11.502, "positions_angstrom": {"Hf": [[10.224, 0.577, 2.533], [5.098, 8.212, 2.185], [10.709, 10.646, 8.212], [6.218, 6.265, 6.465], [9.89, 9.35, 11.155], [3.023, 6.312, 0.755], [6.112, 1.096, 10.605], [3.713, 4.51, 3.329], [5.093, 9.626, 10.601], [9.783, 3.675, 3.49], [1.495, 1.775, 3.812], [7.181, 3.874, 8.458], [4.109, 3.742, 10.829], [4.137, 6.568, 9.146], [0.388, 6.58, 2.478], [1.952, 9.103, 0.032], [2.063, 9.942, 2.977], [1.34, 3.414, 0.908], [6.438, 3.705, 4.94], [5.676, 9.786, 4.92], [6.788, 6.787, 10.803], [5.372, 0.244, 7.289]], "La": [[1.054, 4.579, 9.456], [7.466, 10.538, 1.829], [8.031, 0.733, 5.203], [7.63, 9.232, 8.274], [7.053, 3.502, 1.499], [4.357, 0.852, 2.206], [3.115, 7.428, 5.071], [0.979, 7.963, 8.456], [3.467, 3.43, 6.932], [9.705, 6.068, 6.587], [2.215, 11.131, 6.205], [10.616, 9.459, 4.958], [8.476, 6.902, 2.83], [10.821, 2.399, 7.015], [9.762, 1.451, 10.525], [9.936, 5.782, 11.228], [2.178, 0.566, 9.685]], "N": [[7.546, 4.613, 6.5], [5.705, 7.969, 9.403], [2.253, 2.76, 10.708], [5.862, 11.062, 9.185], [1.579, 8.161, 1.904], [9.223, 10.562, 9.564], [0.988, 5.574, 0.779], [3.293, 4.329, 1.283], [6.978, 10.637, 6.367], [5.576, 11.15, 0.482], [4.018, 9.36, 3.411], [0.228, 9.218, 10.42], [9.768, 11.117, 0.855], [4.857, 5.742, 11.024], [4.315, 10.422, 6.262], [4.954, 5.018, 5.164], [8.699, 2.001, 3.014]], "O": [[10.201, 5.182, 2.261], [1.246, 3.591, 7.476], [9.155, 10.778, 3.686], [2.757, 3.192, 4.529], [5.358, 7.837, 5.533], [5.15, 2.372, 0.423], [5.631, 2.804, 9.373], [11.379, 2.505, 2.666], [1.224, 10.264, 8.051], [4.336, 6.451, 2.6], [2.302, 1.975, 1.972], [1.917, 5.77, 3.632], [7.846, 4.612, 3.611], [2.386, 7.062, 10.311], [7.891, 7.39, 6.703], [5.985, 2.073, 6.179], [2.95, 7.046, 7.468], [10.489, 8.781, 7.236], [3.324, 4.606, 9.052], [6.813, 8.64, 3.265], [5.514, 5.423, 8.08], [6.513, 8.464, 0.588], [1.453, 9.137, 4.866], [2.274, 10.756, 1.109], [5.379, 3.166, 3.15], [11.013, 3.456, 11.157], [0.352, 11.251, 3.407], [3.467, 1.198, 7.756], [3.931, 8.336, 0.501], [7.738, 5.749, 0.905], [10.061, 0.022, 6.525], [2.822, 0.269, 3.926], [6.257, 11.411, 3.65], [11.47, 0.983, 8.919], [10.065, 7.716, 1.259], [7.724, 1.805, 11.458], [0.849, 1.468, 5.659], [8.726, 2.616, 8.537], [10.438, 7.195, 4.238], [3.187, 9.955, 10.084], [8.631, 7.812, 10.382], [7.797, 5.204, 9.767], [10.286, 3.994, 5.35], [10.894, 6.04, 8.646]]}}, "structure_relaxed_by_dft": {"cubic_cell_side_angstrom": 11.48, "positions_angstrom": {"Hf": [[10.263, 0.521, 2.539], [5.072, 8.199, 2.153], [10.717, 10.567, 8.25], [6.143, 6.276, 6.474], [9.888, 9.294, 11.121], [2.948, 6.414, 0.752], [6.097, 1.104, 10.594], [3.604, 4.353, 3.26], [5.101, 9.615, 10.551], [9.8, 3.647, 3.437], [1.511, 1.839, 3.939], [7.144, 3.843, 8.413], [4.092, 3.766, 10.861], [4.118, 6.551, 9.127], [0.307, 6.613, 2.395], [1.932, 9.172, 11.46], [2.039, 9.908, 2.966], [1.331, 3.488, 1.002], [6.412, 3.73, 4.924], [5.689, 9.774, 4.9], [6.758, 6.776, 10.757], [5.398, 0.308, 7.286]], "La": [[0.98, 4.502, 9.505], [7.48, 10.516, 1.786], [8.043, 0.738, 5.181], [7.639, 9.218, 8.216], [7.062, 3.487, 1.497], [4.393, 0.841, 2.257], [3.13, 7.29, 4.951], [0.984, 7.869, 8.384], [3.492, 3.507, 7.003], [9.642, 6.043, 6.559], [2.248, 11.019, 6.154], [10.585, 9.425, 4.991], [8.422, 6.868, 2.831], [10.79, 2.347, 7.033], [9.758, 1.411, 10.543], [9.868, 5.741, 11.169], [2.206, 0.636, 9.596]], "N": [[7.513, 4.648, 6.485], [5.708, 7.947, 9.3], [2.241, 2.681, 10.842], [5.886, 11.051, 9.161], [1.596, 8.153, 1.839], [9.19, 10.527, 9.576], [0.932, 5.596, 0.682], [3.266, 4.463, 1.162], [7.002, 10.634, 6.327], [5.554, 11.126, 0.48], [4.018, 9.381, 3.382], [0.221, 9.235, 10.31], [9.793, 11.045, 0.869], [4.883, 5.783, 10.977], [4.365, 10.479, 6.23], [4.917, 5.036, 5.137], [8.748, 1.964, 2.951]], "O": [[10.179, 5.146, 2.197], [1.23, 3.468, 7.596], [9.148, 10.725, 3.665], [2.684, 3.293, 4.777], [5.299, 7.838, 5.508], [5.156, 2.384, 0.445], [5.601, 2.773, 9.345], [11.46, 2.462, 2.638], [1.233, 10.152, 7.962], [4.276, 6.456, 2.615], [2.623, 2.532, 2.388], [1.84, 5.66, 3.464], [7.868, 4.572, 3.606], [2.392, 7.154, 10.264], [7.841, 7.396, 6.594], [6.031, 2.118, 6.202], [2.939, 6.916, 7.384], [10.419, 8.714, 7.25], [3.235, 4.615, 9.158], [6.795, 8.613, 3.229], [5.409, 5.315, 8.043], [6.501, 8.464, 0.534], [1.453, 9.016, 4.822], [2.171, 10.817, 1.122], [5.381, 3.141, 3.155], [10.953, 3.413, 11.189], [0.363, 11.186, 3.494], [3.51, 1.213, 7.72], [3.916, 8.398, 0.485], [7.706, 5.726, 0.899], [10.06, 11.446, 6.54], [2.786, 0.308, 3.874], [6.261, 11.407, 3.604], [11.439, 0.925, 8.926], [10.075, 7.688, 1.268], [7.715, 1.754, 11.476], [0.902, 1.418, 5.747], [8.718, 2.614, 8.524], [10.385, 7.155, 4.202], [3.193, 10.029, 10.072], [8.65, 7.767, 10.353], [7.754, 5.183, 9.721], [10.246, 3.879, 5.317], [10.86, 5.991, 8.592]]}}, "run_times": ["melt and quench on the learned potential PET-MAD-S 1.6 (with VASP's single points, to correct its pressure), 6 runs (100 to 103 atoms): 8,427 to 10,723 s each on 4 vCPUs (AMD EPYC, Intel Xeon).", "r²SCAN+rVV10 relaxation in VASP, 6 runs (100 to 103 atoms): 544 to 3,971 s each on 16 vCPUs (AMD EPYC, Intel Xeon).", "r²SCAN response to a field in VASP, 4 runs (100 to 103 atoms): 3,270 to 4,370 s each on 16 vCPUs (AMD EPYC).", "r²SCAN+rVV10 force constants in VASP, 4 runs (100 to 103 atoms): 1,036 to 1,336 s each on 16 vCPUs (AMD EPYC, Intel Xeon).", "r²SCAN+rVV10 elastic constants in VASP, 6 runs (100 to 103 atoms): 2,015 to 4,732 s each on 16 vCPUs (AMD EPYC, Intel Xeon).", "HSE06 levels in VASP, 4 runs (100 to 103 atoms): 394 to 566 s each on 16 vCPUs (AMD EPYC, Intel Xeon).", "r²SCAN optical spectrum in VASP, 4 runs (100 to 103 atoms): 792 to 1,797 s each on 16 vCPUs (AMD EPYC, Intel Xeon)."]}